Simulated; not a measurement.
{"formula": "YNi", "space_group": "Pnma", "property": "relaxed structure and ground state", "method": {"name": "PBEsol", "program": "dft", "in_general": "The crystal is relaxed with density functional theory in a plane-wave PAW code, using PBEsol, a GGA functional, with spin. DFT starts from a learned potential's guess (PET-MAD or PET-OMat) where that lies near the starting structure, and from the starting structure too where the guess goes far. A few collinear magnetic orders are tried wherever a moment survives, and the relaxation keeps the starting symmetry unless such an order lowers it. All this is at 0 K, for perfectly ordered crystals, without zero-point energy, spin–orbit coupling, a Hubbard U or long-range dispersion forces."}, "structure": {"cell": {"a": 7.008, "b": 4.109, "c": 5.373}, "sites": [["Y", "4c", 0.1802, 0.25, 0.1322], ["Ni", "4c", 0.0359, 0.25, 0.6223]], "relaxed_in": "PBEsol", "starting_structure": "a measured one from the Crystallography Open Database", "before_relaxation": {"space_group": "Pnma", "cell": {"a": 7.156, "b": 4.124, "c": 5.515}, "sites": [["Y", "4c", 0.1798, 0.25, 0.1325], ["Ni", "4c", 0.0357, 0.25, 0.6233]]}}, "values": {"volume_Å3_per_atom": 19.34, "density_g_per_cm3": 6.34, "formation_energy_eV_per_atom": -0.422, "band_gap_eV": 0.0, "magnetic_order": "none"}, "measured": ["Measured at an unlisted temperature: a = 7.156 Å, b = 4.124 Å and c = 5.515 Å (Klepp and Parthé, Acta Crystallographica B 36, 3093, 1980; COD 2106095). The relaxed volume is 4.9% smaller. In the measured cell, the relaxed fractional coordinates put every atom within 0.01 Å of its measured place."], "notes_on_the_results": {"notes": ["Relaxed YNi: space group Pnma, 8 atoms in the primitive cell, 19.34 Å³ per atom, 6.34 g/cm³", "Neighbours: Y has 7 Ni at 2.82 to 2.92 Å and 6 Y (4 at 3.52 and 2 at 3.55 Å). Ni has 2 Ni at 2.49 Å (111° apart) and 7 Y at 2.82 to 2.92 Å.", "Formation energy: −0.422 eV per atom, from hcp Y (space group P6_3/mmc) and ferromagnetic fcc Ni (space group Fm-3m).", "Magnetism: no moments. No lower state came from starting with parallel or opposed spins.", "Band gap (PBEsol): none, so it is a metal. The density of states at the Fermi level, averaged over about 0.1 eV, is 0.80 per eV per atom."]}, "run_times": {"this_calculation": ["PBEsol single point, 15 runs (8 atoms): from 7 s (210 k-points, light settings) to 20 s (210 k-points, spin-polarised, light settings) on 4 vCPUs (Intel Xeon), summing to 3.5 min.", "PBEsol single point, 2 runs (16 atoms, 128 k-points, spin-polarised, light settings): 13 s each on 16 vCPUs (AMD EPYC).", "PBEsol relaxation (8 atoms, 240 k-points, 7 steps): 20 s on 4 vCPUs (Intel Xeon).", "PBEsol single point with band energies (8 atoms, 280 k-points, bands at 250 k-points): 12 s on 4 vCPUs (AMD EPYC).", "Together these used 23 vCPU-minutes."]}}